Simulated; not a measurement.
{"formula": "NiRh2InC", "space_group": "P4/mmm", "property": "electric field gradients and quadrupole couplings", "method": {"name": "r²SCAN", "program": "our DFT code", "known_error": "In our tests on 74 crystals, 83 quadrupole couplings of various elements lay typically 10% from the measured ones, and within 25% four times in five, though small ones can be far off."}, "notes": ["The gradients are for atoms at rest. Vzz is the tensor's principal value of largest size. A coupling is the size of eQVzz/h, for the isotope's tabulated quadrupole moment Q (Stone, IAEA, INDC(NDS)-0833, 2021).", "Spin–orbit coupling is left out, which can move the gradients at and beside In. In our tests it moved some heavy elements' by next to nothing, and Bi's in Bi₂Se₃ by over half.", "The gradient at Ni is less sure than the known error says. In our repeats of gradients over 0.3 × 10²¹ V/m² that passed our other checks, our DFT code's and VASP's sizes differed by over a quarter at 17 of 48 sites of Ni and 12 of 44 of Ir, against 4% of all others."], "caution": "Some of these results are doubtful; see the notes after them.", "values": {"sites": {"Ni": {"Vzz_1e21_V_per_m2": 2.97, "asymmetry": 0.0, "isotope": "61Ni", "quadrupole_coupling_size_MHz": 11.6, "highest_NQR_line_MHz": 5.82}, "Rh": {"Vzz_1e21_V_per_m2": 1.59, "asymmetry": 0.18}, "In": {"Vzz_1e21_V_per_m2": -5.55, "asymmetry": 0.0, "Vzz_axis": "along c", "isotope": "115In", "quadrupole_coupling_size_MHz": 104, "highest_NQR_line_MHz": 17.3}, "C": {"Vzz_1e21_V_per_m2": 0.17, "asymmetry": 0.0}}}, "structure": {"cell": {"a": 4.074, "c": 3.886}, "sites": [["Ni", "1a", 0, 0, 0], ["Rh", "2e", 0, 0.5, 0.5], ["In", "1c", 0.5, 0.5, 0], ["C", "1b", 0, 0, 0.5]], "relaxed_in": "r²SCAN", "starting_structure": "a calculated one from the Alexandria database"}, "ground_state": {"method": "r²SCAN", "program": "our DFT code", "energy_above_hull_meV_per_atom": 87, "magnetic_order": "none"}, "notes_on_the_results": {"notes": ["By Löwdin's projections, In's p orbital along the axis of Vzz holds 0.75 electrons, and the two across it 0.73 each on average. These counts move charge from anions to cations, so they compare only between sites with like neighbours, and to about 0.03 electron. In our tests an imbalance of under 0.2 electron followed the gradient poorly.", "At Ni, Rh and C, a coarser mesh of k-points may change the gradient by up to a quarter, or by 0.04 × 10²¹ V/m² where it is small."]}, "run_times": {"this_property": ["Our DFT code, r²SCAN single point with electric field gradients, 2 runs (5 atoms): 18 s (2,816 k-points) and 31 s (5,880 k-points) on 4 vCPUs (AMD EPYC).", "Our DFT code, r²SCAN single point (5 atoms, 1,296 k-points): 15 s on 4 vCPUs (AMD EPYC).", "Together these used 4.3 vCPU-minutes."]}}